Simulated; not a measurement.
{"formula": "Tl2Ni3PtS6", "space_group": "P-3m1", "property": "electric field gradients and quadrupole couplings", "method": {"name": "r²SCAN", "program": "our DFT code", "known_error": "In our tests on 74 crystals, 83 quadrupole couplings of various elements lay typically 10% from the measured ones, and within 25% four times in five, though small ones can be far off."}, "notes": ["The gradients are for atoms at rest. Vzz is the tensor's principal value of largest size. A coupling is the size of eQVzz/h, for the isotope's tabulated quadrupole moment Q (Stone, IAEA, INDC(NDS)-0833, 2021).", "Spin–orbit coupling is left out, which can move the gradients at and beside Tl and Pt. In our tests it moved some heavy elements' by next to nothing, and Bi's in Bi₂Se₃ by over half.", "The gradient at Ni is less sure than the known error says. In our repeats of gradients over 0.3 × 10²¹ V/m² that passed our other checks, our DFT code's and VASP's sizes differed by over a quarter at 17 of 48 sites of Ni and 12 of 44 of Ir, against 4% of all others.", "We haven't compared a gradient at Tl with measurement, so the known error doesn't cover it."], "caution": "The crystal's structure or ground state is in some doubt; see the notes after the results.", "structure": {"cell": {"a": 6.861, "c": 6.024}, "sites": [["Tl", "2d", "1/3", "2/3", 0.369], ["Ni", "3e", 0.5, 0, 0], ["Pt", "1a", 0, 0, 0], ["S", "6i", 0.1775, 0.8225, 0.8168]], "relaxed_in": "r²SCAN", "starting_structure": "a calculated one from the Open Quantum Materials Database"}, "values": {"sites": {"Tl": {"Vzz_1e21_V_per_m2": -17.9, "asymmetry": 0.0}, "Ni": {"Vzz_1e21_V_per_m2": -8.03, "asymmetry": 0.08, "isotope": "61Ni", "quadrupole_coupling_size_MHz": 31.4, "highest_NQR_line_MHz": 15.7}, "Pt": {"Vzz_1e21_V_per_m2": null}, "S": {"Vzz_1e21_V_per_m2": -5.58, "asymmetry": 0.56, "Vzz_axis": "at 54° to its shortest bond (to Ni)", "isotope": "33S", "quadrupole_coupling_size_MHz": 9.36, "highest_NQR_line_MHz": 4.92}}}, "ground_state": {"method": "r²SCAN", "program": "our DFT code", "energy_above_hull_meV_per_atom": 7, "magnetic_order": "none"}, "notes_on_the_results": {"notes": ["In 10²¹ V/m², Vzz comes out as +6.82 (asymmetry 0.00) at Pt. That isn't given as a value, since it's what is left of large parts that cancel, on which our codes have disagreed.", "By Löwdin's projections, S's p orbital along the axis of Vzz holds 1.61 electrons, and the two across it 1.47 each on average. These counts move charge from anions to cations, so they compare only between sites with like neighbours, and to about 0.03 electron. In our tests an imbalance of under 0.2 electron followed the gradient poorly.", "The remaining notes are on the crystal's structure and ground state.", "Without spin–orbit coupling, a narrow gap in r²SCAN of a compound of Sb, Te, Hg or Tl can be too wide as well as too narrow."]}, "run_times": {"this_property": ["Our DFT code, r²SCAN single point with electric field gradients (12 atoms, 180 k-points): 24 s on 4 vCPUs (Intel Xeon).", "Our DFT code, r²SCAN single point (12 atoms, 180 k-points): 27 s on 4 vCPUs (Intel Xeon).", "Together these used 3.4 vCPU-minutes."]}}